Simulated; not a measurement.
{"material": "amorphous Zr₀.₈B₀.₂O₁.₆₃N₀.₁₈ on monolayer MoS₂", "family": "amorphous insulators on monolayer channels", "design": {"channel": "MoS2", "host": "Zr", "guest": "B", "share": 0.2, "nitrogen": 0.1}, "what": "one periodic stack of amorphous Zr₀.₈B₀.₂O₁.₆₃N₀.₁₈ and monolayer MoS₂, with two interfaces", "formula": "Mo12Zr33B8H8N8O70S24", "method": "A stack is periodic, with one perfect trigonal prismatic sheet of 12 formula units between the two faces of a film of the insulator. The film was melted and quenched alone by the learned potential PET-MAD, with every mass set to 25 u, and four hydrogens on each face, which extra anions balance (two H₂O in an oxide). Restraints kept it within 21 Å, the anions apart, and each hydrogen on an anion near its face. That potential, with D3's dispersion, laid the sheet on the film and set the stack's height. Then r²SCAN+rVV10 relaxed its atoms for up to about eight steps at Γ, and r²SCAN at one other k-point lined up the sheet and the film's middle by the potentials at their atoms. The insulator's edges are medians over 6 cells of the glass alone, which PET-MAD quenched and r²SCAN relaxed. They are from PBE0 with 1/ε∞ of exact exchange, in one snapshot of PET-MAD's zero-point and 300 K vibrations. The sheet is cut from the 2H crystal, as r²SCAN+rVV10 relaxes that. Its edges are the free sheet's in HSE06, each moved as spin–orbit coupling moves r²SCAN's. The code is our DFT code, but for the crystal, the spin–orbit shifts and the glass's ε∞, which are VASP's.", "check_against_measurements": {"summary": "This method failed its check, against 20 barriers for holes by photoemission on MoS₂ and WS₂ of one or more layers. A change of insulator was 1.31 eV off (root mean square), where 0.5 was allowed and predicting no change gives 1.28. The values were 1.0 eV off, and the worst, one each of TiO₂ and ZnO, 2.5 eV. Three changes of channel on silica were 0.95 eV off, against 0.57. Six conduction edges by internal photoemission were from 0.4 eV too low to 1.4 eV too high. These figures are from before hydrogen was tethered to the anions in the melt. The channel's gap, which the barrier for electrons subtracts, is unchecked, as are the density, the permittivity and the bonds.", "properties": {}}, "caveats": ["The barriers rest on the dipoles of the film's faces, which the potential and the assumed amount of hydrogen set, and the standard errors leave that out. The potential feels no long-range field, and nothing keeps a film unpolarised. So a stack's barriers are for the film's middle, between faces whose own can differ by 2 eV. An insulator that is grown on a sheet may meet it quite differently, and its screening of the sheet's gap isn't included.", "A stack has a gap if r²SCAN gives it over 0.3 eV at its one k-point. The others are averaged in, and the mean is unsound if they are the majority.", "By our own rule, a cell is partly crystallised if its cations' strongest Bragg peak is over half a perfect crystal's. Glassy ones have 0.15 to 0.4 of it, and some lie between.", "The hybrid's gaps of these glasses can miss those of real films by about 2 eV either way. Silica's is 9.9 eV against a measured 8.9 (Afanas'ev and Stesmans, 2000).", "The quick quench leaves defects in some films, such as molecules of water, or silicon with under four anions."], "against_photoemission": "This very pair wasn't compared. In the check's ZrO₂ on monolayer MoS₂, the barrier for holes is 1.51 eV below one group's measured value. In the check's ZrO₂ on multilayer MoS₂, the barrier for holes is 0.23 eV above one group's measured value. Those two groups' measurements conflict by about 1.7 eV, once the calculated change with thickness is allowed for. Nitrogen moves the valence edge, and this design may miss by another amount.", "this_stack": {"electron_barrier_ev": 2.157, "hole_barrier_ev": 0.742, "r2scan_gap_at_one_k_point_ev": 1.773}, "mean_of_all_stacks": {"electron_barrier_ev": 1.737, "hole_barrier_ev": 1.161, "percent_with_a_gap": 100.0}, "partly_crystallised": false, "strongest_bragg_peak_of_the_cations": 0.221, "closest_pair_across_without_hydrogen": {"atoms": "S–O", "angstrom": 2.88}, "hydrogens_on_no_anion": 0, "oxygens_with_two_or_more_hydrogens": 0, "quench_ps": 13.8, "structure_from_learned_potential": {"lattice_angstrom": [[11.0, 0.0, 0.0], [-5.5, 9.526, 0.0], [0.0, 0.0, 25.38]], "sites_fractional": [["Mo", 0.1604, 0.6577, 0.05], ["S", 0.8267, 0.3235, 0.9895], ["S", 0.826, 0.324, 0.1113], ["Mo", 0.3266, 0.991, 0.0493], ["S", 0.9932, 0.6579, 0.989], ["S", 0.993, 0.6584, 0.1109], ["Mo", 0.1611, 0.1583, 0.0494], ["S", 0.8267, 0.8243, 0.9875], ["S", 0.8245, 0.8237, 0.1098], ["Mo", 0.3271, 0.4895, 0.05], ["S", 0.9941, 0.1585, 0.9883], ["S", 0.9934, 0.1565, 0.1108], ["Mo", 0.4926, 0.8234, 0.0494], ["S", 0.1609, 0.4902, 0.9895], ["S", 0.1606, 0.4909, 0.1113], ["Mo", 0.4924, 0.3239, 0.0495], ["S", 0.1603, 0.9914, 0.9881], ["S", 0.1605, 0.9915, 0.1101], ["Mo", 0.6599, 0.6572, 0.0489], ["S", 0.327, 0.3243, 0.9882], ["S", 0.3268, 0.3239, 0.1111], ["Mo", 0.8268, 0.9905, 0.049], ["S", 0.4921, 0.6557, 0.9887], ["S", 0.4941, 0.6576, 0.1106], ["Mo", 0.6589, 0.1573, 0.0499], ["S", 0.3256, 0.8233, 0.9882], ["S", 0.3271, 0.825, 0.1107], ["Mo", 0.8259, 0.4905, 0.0499], ["S", 0.493, 0.1575, 0.9884], ["S", 0.4923, 0.1576, 0.1108], ["Mo", 0.9928, 0.8249, 0.0494], ["S", 0.6603, 0.49, 0.9882], ["S", 0.6593, 0.4915, 0.1106], ["Mo", 0.9934, 0.3235, 0.0502], ["S", 0.6597, 0.9915, 0.9881], ["S", 0.6598, 0.9903, 0.1106], ["O", 0.7998, 0.5752, 0.8275], ["O", 0.2928, 0.2904, 0.3666], ["N", 0.682, 0.0734, 0.8049], ["B", 0.5842, 0.5017, 0.4195], ["O", 0.9972, 0.8121, 0.607], ["O", 0.211, 0.8606, 0.6891], ["O", 0.9905, 0.3933, 0.4363], ["N", 0.303, 0.6985, 0.7363], ["Zr", 0.3904, 0.1801, 0.3843], ["Zr", 0.6801, 0.9019, 0.829], ["N", 0.0878, 0.8945, 0.7773], ["Zr", 0.9098, 0.6963, 0.7693], ["O", 0.4379, 0.26, 0.8327], ["O", 0.9396, 0.8543, 0.3968], ["O", 0.0689, 0.6426, 0.7889], ["Zr", 0.9856, 0.4231, 0.6003], ["O", 0.4635, 0.0756, 0.4264], ["Zr", 0.1091, 0.733, 0.5161], ["N", 0.9538, 0.7879, 0.5078], ["O", 0.3851, 0.5379, 0.5582], ["Zr", 0.7976, 0.701, 0.5685], ["O", 0.2449, 0.9572, 0.5139], ["Zr", 0.1168, 0.2456, 0.6872], ["O", 0.3784, 0.6617, 0.4605], ["O", 0.2046, 0.2156, 0.8325], ["O", 0.6592, 0.6409, 0.4235], ["Zr", 0.0682, 0.9723, 0.2748], ["O", 0.475, 0.709, 0.6359], ["Zr", 0.795, 0.1811, 0.7411], ["O", 0.989, 0.4862, 0.8902], ["O", 0.8727, 0.1979, 0.3133], ["O", 0.1615, 0.7153, 0.4419], ["O", 0.1822, 0.0126, 0.4004], ["N", 0.0761, 0.1534, 0.3165], ["O", 0.7989, 0.4443, 0.3248], ["Zr", 0.8251, 0.3974, 0.4801], ["O", 0.2012, 0.1202, 0.7115], ["B", 0.6293, 0.0666, 0.6496], ["O", 0.2473, 0.0797, 0.2358], ["O", 0.5097, 0.7896, 0.8742], ["B", 0.7527, 0.4728, 0.3692], ["O", 0.0176, 0.0655, 0.6345], ["B", 0.5927, 0.36, 0.5392], ["N", 0.9954, 0.5196, 0.5292], ["O", 0.4868, 0.3702, 0.5646], ["Zr", 0.9149, 0.3641, 0.3571], ["O", 0.3767, 0.9359, 0.841], ["O", 0.3028, 0.7814, 0.5675], ["O", 0.9986, 0.2606, 0.569], ["O", 0.4957, 0.3262, 0.6725], ["O", 0.7133, 0.4815, 0.524], ["O", 0.5999, 0.7783, 0.7663], ["N", 0.2784, 0.055, 0.6083], ["Zr", 0.2487, 0.8464, 0.773], ["O", 0.8651, 0.988, 0.2812], ["O", 0.8011, 0.4003, 0.6148], ["Zr", 0.4174, 0.0228, 0.559], ["O", 0.6585, 0.7375, 0.5209], ["Zr", 0.1089, 0.9993, 0.5557], ["O", 0.9568, 0.1195, 0.7461], ["Zr", 0.8427, 0.0538, 0.5962], ["N", 0.8555, 0.7993, 0.7119], ["B", 0.3468, 0.31, 0.8293], ["O", 0.9517, 0.8608, 0.2148], ["Zr", 0.3447, 0.3807, 0.5094], ["Zr", 0.8549, 0.4301, 0.8336], ["O", 0.0832, 0.8245, 0.313], ["O", 0.1378, 0.3805, 0.3593], ["O", 0.7596, 0.8436, 0.6114], ["Zr", 0.4608, 0.4875, 0.6295], ["Zr", 0.71, 0.4081, 0.6787], ["Zr", 0.3833, 0.1168, 0.6788], ["O", 0.6924, 0.3105, 0.7665], ["O", 0.4745, 0.406, 0.4504], ["O", 0.573, 0.2309, 0.5252], ["B", 0.1714, 0.2759, 0.3473], ["O", 0.8954, 0.5495, 0.7131], ["Zr", 0.6745, 0.7838, 0.687], ["Zr", 0.0839, 0.518, 0.729], ["O", 0.6818, 0.2775, 0.8767], ["Zr", 0.3248, 0.7596, 0.6537], ["O", 0.612, 0.4274, 0.3799], ["Zr", 0.5364, 0.1547, 0.8135], ["O", 0.3932, 0.4507, 0.82], ["O", 0.6884, 0.0989, 0.5987], ["O", 0.4192, 0.1289, 0.3164], ["O", 0.0853, 0.5778, 0.3567], ["O", 0.6867, 0.5726, 0.6324], ["O", 0.5147, 0.5677, 0.7066], ["Zr", 0.4667, 0.7393, 0.5272], ["O", 0.8755, 0.9432, 0.8414], ["Zr", 0.048, 0.0517, 0.7985], ["O", 0.8072, 0.203, 0.497], ["O", 0.6506, 0.1867, 0.6819], ["Zr", 0.1937, 0.5399, 0.4186], ["O", 0.6986, 0.9379, 0.4294], ["B", 0.9379, 0.1232, 0.3051], ["O", 0.4073, 0.051, 0.7515], ["O", 0.1342, 0.5784, 0.6474], ["Zr", 0.6325, 0.0714, 0.4487], ["O", 0.7007, 0.9989, 0.6803], ["O", 0.9648, 0.3096, 0.6765], ["B", 0.0512, 0.9912, 0.4086], ["Zr", 0.4029, 0.582, 0.7644], ["Zr", 0.0544, 0.9162, 0.6787], ["O", 0.743, 0.2651, 0.4086], ["O", 0.006, 0.0738, 0.4326], ["O", 0.532, 0.9476, 0.5145], ["O", 0.9479, 0.3608, 0.7803], ["O", 0.8998, 0.0083, 0.5265], ["O", 0.2091, 0.4226, 0.7357], ["O", 0.8526, 0.5472, 0.4097], ["Zr", 0.7914, 0.8354, 0.4553], ["Zr", 0.0043, 0.2148, 0.4878], ["O", 0.1933, 0.392, 0.4698], ["O", 0.2627, 0.3497, 0.6349], ["Zr", 0.0457, 0.7335, 0.3813], ["O", 0.4708, 0.9827, 0.6424], ["O", 0.1809, 0.1893, 0.5209], ["H", 0.7786, 0.9579, 0.2628], ["H", 0.2607, 0.0664, 0.1993], ["H", 0.3789, 0.1255, 0.2816], ["H", 0.963, 0.786, 0.2005], ["H", 0.6455, 0.3185, 0.9013], ["H", 0.4058, 0.8825, 0.8633], ["H", 0.4902, 0.7309, 0.9049], ["H", 0.0741, 0.5416, 0.9093]]}, "structure_after_r2scan": {"lattice_angstrom": [[11.0, 0.0, 0.0], [-5.5, 9.526, 0.0], [0.0, 0.0, 25.38]], "sites_fractional": [["Mo", 0.1645, 0.6298, 0.0383], ["S", 0.8324, 0.2958, 0.9775], ["S", 0.8311, 0.2957, 0.1], ["Mo", 0.331, 0.9629, 0.0381], ["S", 0.9981, 0.6312, 0.9772], ["S", 0.9983, 0.6299, 0.1001], ["Mo", 0.1649, 0.1299, 0.0382], ["S", 0.8322, 0.7962, 0.9764], ["S", 0.8304, 0.7967, 0.0995], ["Mo", 0.332, 0.4629, 0.0387], ["S", 0.999, 0.1305, 0.9764], ["S", 0.9977, 0.1287, 0.0998], ["Mo", 0.4979, 0.7962, 0.0375], ["S", 0.1662, 0.4629, 0.9775], ["S", 0.165, 0.4633, 0.1], ["Mo", 0.498, 0.2961, 0.0383], ["S", 0.1641, 0.963, 0.9765], ["S", 0.1655, 0.9638, 0.0999], ["Mo", 0.6651, 0.6303, 0.0381], ["S", 0.3316, 0.2966, 0.9767], ["S", 0.3316, 0.2959, 0.1], ["Mo", 0.8319, 0.9631, 0.0376], ["S", 0.4977, 0.6288, 0.9766], ["S", 0.4988, 0.6309, 0.0996], ["Mo", 0.6649, 0.1296, 0.038], ["S", 0.3304, 0.796, 0.9763], ["S", 0.332, 0.7965, 0.0994], ["Mo", 0.8321, 0.463, 0.0384], ["S", 0.4972, 0.1289, 0.9768], ["S", 0.4981, 0.1293, 0.0997], ["Mo", 0.9979, 0.7968, 0.0387], ["S", 0.6653, 0.4638, 0.9772], ["S", 0.6649, 0.4633, 0.0997], ["Mo", 0.9983, 0.2961, 0.0386], ["S", 0.6651, 0.9629, 0.9754], ["S", 0.6648, 0.9625, 0.099], ["O", 0.8014, 0.5852, 0.8347], ["O", 0.2986, 0.3039, 0.3681], ["N", 0.6785, 0.0791, 0.8097], ["B", 0.585, 0.5085, 0.4224], ["O", 0.9982, 0.8256, 0.6119], ["O", 0.2119, 0.8772, 0.6927], ["O", 0.991, 0.4034, 0.44], ["N", 0.3018, 0.7112, 0.7377], ["Zr", 0.3926, 0.1928, 0.3904], ["Zr", 0.6635, 0.9, 0.8324], ["N", 0.0858, 0.9041, 0.7829], ["Zr", 0.9071, 0.7082, 0.7755], ["O", 0.4249, 0.257, 0.8376], ["O", 0.9416, 0.8606, 0.4012], ["O", 0.0663, 0.6512, 0.7924], ["Zr", 0.9849, 0.4335, 0.604], ["O", 0.4632, 0.0886, 0.435], ["Zr", 0.1105, 0.7424, 0.5194], ["N", 0.952, 0.7969, 0.5122], ["O", 0.3781, 0.542, 0.5619], ["Zr", 0.7975, 0.709, 0.5725], ["O", 0.242, 0.9675, 0.5168], ["Zr", 0.1191, 0.2586, 0.6948], ["O", 0.3731, 0.6696, 0.4686], ["O", 0.1929, 0.2199, 0.8379], ["O", 0.6563, 0.6476, 0.4277], ["Zr", 0.0766, 0.987, 0.2779], ["O", 0.4747, 0.7259, 0.6338], ["Zr", 0.7913, 0.1864, 0.744], ["O", 0.9939, 0.4662, 0.8882], ["O", 0.8693, 0.1949, 0.3209], ["O", 0.1582, 0.724, 0.4448], ["O", 0.1839, 0.0263, 0.4032], ["N", 0.0795, 0.1621, 0.3201], ["O", 0.8037, 0.4526, 0.3285], ["Zr", 0.8247, 0.4059, 0.4833], ["O", 0.2026, 0.1306, 0.716], ["B", 0.6313, 0.0808, 0.652], ["O", 0.2597, 0.093, 0.2409], ["O", 0.4613, 0.7218, 0.8513], ["B", 0.7537, 0.4789, 0.3726], ["O", 0.0201, 0.0796, 0.6398], ["B", 0.5954, 0.3736, 0.5434], ["N", 0.9953, 0.5287, 0.5325], ["O", 0.49, 0.3853, 0.5681], ["Zr", 0.9169, 0.3687, 0.3611], ["O", 0.3719, 0.9436, 0.8453], ["O", 0.2979, 0.7919, 0.5706], ["O", 0.9996, 0.2722, 0.572], ["O", 0.4936, 0.3364, 0.6762], ["O", 0.7164, 0.4943, 0.5281], ["O", 0.6063, 0.7995, 0.7654], ["N", 0.2828, 0.0703, 0.6105], ["Zr", 0.2468, 0.8553, 0.7758], ["O", 0.8643, 0.9813, 0.2941], ["O", 0.8033, 0.4192, 0.6194], ["Zr", 0.416, 0.0352, 0.5605], ["O", 0.6588, 0.7456, 0.5258], ["Zr", 0.1064, 0.0088, 0.559], ["O", 0.9541, 0.1272, 0.7504], ["Zr", 0.8457, 0.0677, 0.6012], ["N", 0.8545, 0.8105, 0.7174], ["B", 0.3365, 0.3104, 0.8325], ["O", 0.9652, 0.9015, 0.2131], ["Zr", 0.3457, 0.3904, 0.5119], ["Zr", 0.8506, 0.4351, 0.8344], ["O", 0.0829, 0.8325, 0.3149], ["O", 0.1366, 0.3872, 0.3629], ["O", 0.7649, 0.8575, 0.6145], ["Zr", 0.4559, 0.4968, 0.6332], ["Zr", 0.7076, 0.4192, 0.6828], ["Zr", 0.3808, 0.126, 0.6823], ["O", 0.6891, 0.3148, 0.7717], ["O", 0.4768, 0.4081, 0.4532], ["O", 0.5763, 0.2443, 0.53], ["B", 0.1746, 0.2861, 0.3502], ["O", 0.8878, 0.5588, 0.7198], ["Zr", 0.6735, 0.7895, 0.688], ["Zr", 0.0821, 0.528, 0.7319], ["O", 0.6751, 0.2955, 0.8796], ["Zr", 0.3231, 0.7734, 0.6563], ["O", 0.614, 0.438, 0.3817], ["Zr", 0.5313, 0.1598, 0.818], ["O", 0.3883, 0.45, 0.8215], ["O", 0.6964, 0.1197, 0.6023], ["O", 0.4266, 0.1372, 0.3235], ["O", 0.0865, 0.585, 0.36], ["O", 0.6833, 0.5894, 0.639], ["O", 0.5046, 0.5831, 0.7095], ["Zr", 0.4677, 0.7493, 0.5352], ["O", 0.8563, 0.9348, 0.8436], ["Zr", 0.0361, 0.054, 0.8046], ["O", 0.8071, 0.2107, 0.4997], ["O", 0.6511, 0.1989, 0.6856], ["Zr", 0.1956, 0.5496, 0.4228], ["O", 0.6978, 0.9442, 0.4343], ["B", 0.9368, 0.1223, 0.313], ["O", 0.4095, 0.0574, 0.7552], ["O", 0.1299, 0.5916, 0.651], ["Zr", 0.6328, 0.0791, 0.4531], ["O", 0.702, 0.0114, 0.6826], ["O", 0.9659, 0.3203, 0.68], ["B", 0.0512, 0.9992, 0.4123], ["Zr", 0.4025, 0.5999, 0.7721], ["Zr", 0.0495, 0.9276, 0.683], ["O", 0.7415, 0.2734, 0.4121], ["O", 0.0038, 0.0796, 0.4366], ["O", 0.5342, 0.9576, 0.52], ["O", 0.9443, 0.3673, 0.7817], ["O", 0.9046, 0.0204, 0.5314], ["O", 0.2066, 0.4363, 0.7426], ["O", 0.8517, 0.5533, 0.4137], ["Zr", 0.7917, 0.8416, 0.4592], ["Zr", 0.0045, 0.2226, 0.4916], ["O", 0.1944, 0.3962, 0.4705], ["O", 0.2593, 0.3616, 0.6411], ["Zr", 0.0437, 0.7378, 0.3828], ["O", 0.4736, 0.9963, 0.6442], ["O", 0.1832, 0.2006, 0.525], ["H", 0.7772, 0.9474, 0.2756], ["H", 0.2793, 0.1134, 0.2041], ["H", 0.392, 0.14, 0.2883], ["H", 0.9751, 0.8304, 0.1947], ["H", 0.6306, 0.3449, 0.8944], ["H", 0.366, 0.8881, 0.8757], ["H", 0.4478, 0.6539, 0.8783], ["H", 0.0762, 0.4574, 0.8856]]}, "definitions": "The barrier for holes is the channel's valence edge less the insulator's, and that for electrons is the insulator's conduction edge less the channel's. By our own rule, the glass's valence edge passes over one filled level for every 20 anions, which in oxides usually puts it 0.2 to 0.7 eV under the highest, and with nitrogen can put it further. Its conduction edge passes over up to as many empty levels that are spread over fewer than ten atoms.", "run_times": ["r²SCAN and HSE06 on the channel in our DFT code, 2 runs (3 to 12 atoms): 8 to 30 s each on 16 vCPUs (AMD EPYC, Intel Xeon).", "melt, quench and vibrations of the glass with PET-MAD, 6 runs (104 atoms): 1,571 to 3,755 s each on 4 vCPUs (AMD EPYC).", "r²SCAN relaxation of the glass in our DFT code, 6 runs (104 atoms): 183 to 572 s each on 16 vCPUs (AMD EPYC).", "levels of the glass in our DFT code, once with HSE06 and twice with dielectric-dependent PBE0, 6 runs (104 atoms): 199 to 357 s each on 16 vCPUs (AMD EPYC, Intel Xeon).", "melt and quench of the film with PET-MAD, 16 runs (127 atoms): 1,242 to 2,470 s each on 4 vCPUs (AMD EPYC, Intel Xeon).", "relaxation of the sheet on the film with PET-MAD and D3, 16 runs (163 atoms): 419 to 796 s each on 4 vCPUs (AMD EPYC).", "r²SCAN+rVV10 relaxation of the stack in our DFT code, 16 runs (163 atoms): 75 to 118 s each on 16 vCPUs (AMD EPYC, Intel Xeon)."]}